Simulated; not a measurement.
{"formula": "NiPd5", "space_group": "P4/mmm", "property": "surface energy and work function", "of": {"face": "(1 0 0)", "termination": "half a plane of NiPd2, with 3 Pd at 1.37 Å beneath it as cut"}, "method": {"name": "r²SCAN on a slab", "program": "dft", "known_error": "In our r²SCAN tests on four faces of Fe and Ni, work functions were 0.25 to 1.0 eV too low, and Fe's mean surface energy matched measurement; other magnets' are untested."}, "notes": ["The slab was started in the crystal's magnetic order, and no other was tried at the face.", "The surface stress is rough: in our test on one face of a metal, it went from 0.8 to 1.9 N/m with the mesh and the thickness.", "The moments are sizes, for each element's outermost atoms, however deep those lie. Each is within a sphere whose radius is about 0.4 of its atom's shortest bond, so a change in that bond at the face changes the value by that alone.", "The cut leaves half of one plane on each side, and a face that ends in a whole plane can have very different values.", "The cut breaks 41.7 Pd–Pd (2.75 to 2.79 Å), 12.8 Ni–Pd (2.57 Å) and 3.2 Ni–Ni (2.75 Å) bonds per nm², for the two new faces together.", "The slab is bare and stoichiometric. A learned potential (PET-OMat) chose its cut and starting positions, from which r²SCAN relaxed it. A reconstruction may have been missed, and no other thickness was tried.", "The remaining notes are on the crystal's structure and ground state.", "r²SCAN can give a metal moments that are too large, or that the real one lacks, and can choose the wrong order."], "structure": {"cell": {"a": 2.748, "c": 11.352}, "sites": [["Ni", "1a", 0, 0, 0], ["Pd", "1d", 0.5, 0.5, 0.5], ["Pd", "2g", 0, 0, 0.3253], ["Pd", "2h", 0.5, 0.5, 0.1484]], "relaxed_in": "r²SCAN", "starting_structure": "a calculated one from the Alexandria database", "slab": {"atoms": 48, "thickness_A": 11.0, "surface_cell": {"a": 2.75, "b": 22.7, "gamma": 90.0}}}, "values": {"surface_energy_J_per_m2": 1.82, "work_function_eV": 4.68, "tensile_surface_stress_averaged_over_directions_N_per_m": 1.6, "outer_atoms_move_out_from_slab_middle_A": {"Ni": -0.2, "Pd": -0.08}, "moment_within_spheres_of_topmost_atoms_μB": {"Pd": 0.33, "Ni": 1.16}, "their_moment_within_spheres_in_the_crystal_μB": {"Pd": 0.31, "Ni": 1.11}}, "ground_state": {"method": "r²SCAN", "program": "dft", "energy_above_hull_meV_per_atom": 2, "magnetic_order": "ferromagnetic"}, "notes_on_the_results": {"notes": ["Another cut of this face gives 1.84 J/m², as the mean of its two sides.", "Another cut of this face gives 1.81 J/m²."]}, "run_times": {"this_property": ["The learned potential PET-OMat, first guess at the structure, which DFT may not use (6 atoms): 15 s on 4 vCPUs (AMD EPYC).", "The learned potential PET-OMat, screening and relaxations of candidate slabs, 3 runs (at most 96 atoms): from 21 s (1 face) to 4.8 min (14 faces) on 16 vCPUs, summing to 6.8 min.", "r²SCAN relaxation in a fixed cell, 6 runs (spin-polarised, cell with vacuum): from 14 s (6 atoms, 196 k-points, 4 steps) to 14 min (48 atoms, 28 k-points, 8 steps) on 16 vCPUs (AMD EPYC), summing to 22 min.", "r²SCAN single point, 8 runs (spin-polarised): from 17 s (6 atoms, 2,400 k-points) to 6.6 min (48 atoms, 60 k-points, cell with vacuum) on 16 vCPUs (AMD EPYC), summing to 18 min.", "r²SCAN single point, 2 runs (6 atoms, 400 k-points, spin-polarised, cell with vacuum): 36 to 38 s each on 4 vCPUs (AMD EPYC).", "Together these used 13 vCPU-hours.", "These runs were for 6 cuts of its faces together."]}}